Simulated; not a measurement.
{"formula": "CdSn2S3", "space_group": "Imm2", "property": "spin–orbit splittings at the band edges", "method": {"name": "r²SCAN with spin–orbit coupling", "program": "dft", "known_error": "In our tests on 11 semiconductors with no atom heavier than tellurium, r²SCAN's split-off energies were typically 5% under the measured ones (in Carrier and Wei, arXiv:cond-mat/0403409), while its gaps are usually too narrow, and its spin splittings have had only one test against measurement (Sakano et al., arXiv:1205.3005)."}, "notes": ["The bands, and so the gap, were made self-consistent with spin–orbit coupling, with no atom moved.", "Coordinates of k are in the reciprocal axes of the conventional cell."], "caution": "The crystal's structure or ground state is in some doubt; see the notes after the results.", "structure": {"cell": {"a": 3.992, "b": 16.998, "c": 4.432}, "sites": [["Cd", "2a", 0, 0, 0], ["Sn", "4d", 0, 0.3448, 0.0335], ["S", "2b", 0, 0.5, 0.1172], ["S", "4d", 0, 0.145, 0.1414]], "relaxed_in": "r²SCAN+rVV10", "starting_structure": "a calculated one from the Alexandria database"}, "values": {"r²SCAN_gap_without_the_coupling_eV": 0.52, "r²SCAN_gap_with_the_coupling_eV": 0.51, "valence_top_at": "near k = (0, 0.43, 0.49)", "conduction_bottom_at": "Γ", "valence_spin_splitting_meV": 5, "valence_spin_splitting_coefficient_α_eV_Å": 0.18, "conduction_spin_splitting_meV": 0, "conduction_spin_splitting_coefficient_α_eV_Å": 0.14}, "ground_state": {"method": "r²SCAN+rVV10", "program": "dft", "energy_above_hull_meV_per_atom": 79, "magnetic_order": "none"}, "notes_on_the_results": {"notes": ["Without the coupling, neither edge is a threefold level that lies clear of the other bands, so no split-off energy is given.", "Spins at the valence edge: the band's two branches lie 5.4 meV apart. The edge lies 0.032 Å⁻¹ from the zone-boundary point k = (0, 0.5, 0.5), where time reversal makes them meet, and under 1 meV higher than the band there. Near that point they part by 2αk, with a linear coefficient α of 0.18 eV Å roughly along [0 0 1], 0.07 along [1 0 0], and next to nothing at right angles to both. The edge's offset is partly in a direction with less splitting, and parts the levels only as 0.015 Å⁻¹ would at the largest α. The spins mix Rashba's pattern with Dresselhaus's. Their component along any one axis makes up at most 88% of their squared length, with each direction of k weighted by its splitting squared. Rashba's pattern makes up 83% of the spins' squared length, with the same weights.", "Spins at the conduction edge: the band's two branches lie within 1 meV of each other. Near Γ they part by 2αk, with a linear coefficient α of 0.14 eV Å along [0 1 0], 0.05 along [1 0 0], and next to nothing at right angles to both. The spins mix Rashba's pattern with Dresselhaus's. Their component along any one axis makes up at most 86% of their squared length, with each direction of k weighted by its splitting squared. Rashba's pattern makes up 85% of the spins' squared length, with the same weights.", "The remaining notes are on the crystal's structure and ground state.", "In r²SCAN+rVV10, a gap as narrow as this crystal's is often half the real one, or less."]}, "run_times": {"this_property": ["r²SCAN single point, 2 runs (6 atoms): 8 s (64 k-points) and 17 s (336 k-points) on 4 vCPUs (Intel Xeon).", "r²SCAN single point with band energies, 2 runs (6 atoms, 160 k-points): 17 s (bands at 26 k-points) and 32 s (bands at 145 k-points) on 4 vCPUs (Intel Xeon).", "r²SCAN+SOC single point with band energies (6 atoms, 100 k-points, with a search for the band edges over many further k-points): 12 s on 16 vCPUs (Intel Xeon).", "Together these used 8.1 vCPU-minutes."]}}